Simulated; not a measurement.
{"formula": "SrRhPdSnSb", "space_group": "P4/nmm", "property": "optical response and colour of a metal", "method": {"name": "r²SCAN", "program": "dft", "known_error": "In our tests on 21 metals, its reflectance near 633 nm missed the measured one by 4 percentage points in the median, but by 19 to 28 in copper, TiN and AuAl₂, and in an earlier test by 38 in VN."}, "notes": ["The spectrum is that of independent particles, without local fields or spin–orbit coupling. The free electrons' damping isn't calculated, but taken as 0.1 eV. The transitions between bands are smeared by 0.1 eV, and their lifetimes, which would smooth peaks and dips, are left out.", "A reflectance is a flat surface's at normal incidence, and the colour is that of its mirror reflection in daylight. They and ε are means over polarisations. The film is free-standing and has that mean ε, and the sunlight is AM1.5G. The sphere is far smaller than the wavelength, and a value for a range is a mean over photon energy.", "The lowest plasmon is taken as the first energy at which ε₁ rises through zero with an ε₂ under 2, or under 5 if that zero is sharp. The strongest peak of energy loss can lie far higher. Over 8 eV ε₁ often grazes zero, so the plasmon can be many eV wide, and another zero could have counted. Its energy hasn't been tested against measurement."], "structure": {"origin_choice": 2, "cell": {"a": 4.622, "c": 10.609}, "sites": [["Sr", "2c", 0.25, 0.25, 0.2425], ["Rh", "2c", 0.25, 0.25, 0.6242], ["Pd", "2a", 0.75, 0.25, 0], ["Sn", "2b", 0.75, 0.25, 0.5], ["Sb", "2c", 0.25, 0.25, 0.8672]], "relaxed_in": "r²SCAN", "starting_structure": "a calculated one from the Open Quantum Materials Database"}, "values": {"unscreened_plasma_energy_of_free_electrons_eV": 5.0, "polarisation_of_plasmon_and_onset": "none, as they are those of the mean ε", "lowest_plasmon_eV": 13.34, "interband_onset_eV": null, "reflectance_percent": {"450 nm": 36, "550 nm": 54, "633 nm": 58, "650 nm": 59}, "permittivity_at_633_nm": {"ε1": -5.8, "ε2": 8.9}, "interband_ε2": {"0.5 eV": 44, "0.75 eV": 30, "1 eV": 21, "1.25 eV": 16, "1.5 eV": 14, "2 eV": 8.5, "3 eV": 5.8, "5 eV": 6.6}, "plasmonic_quality_−ε1/ε2_at_633_nm": 0.65, "colour_CIELAB": {"L*": 78, "a*": -1, "b*": 18, "C*": 18}, "sunlight_absorbed_by_an_opaque_piece_percent": 39, "daylight_through_a_10_nm_film_percent": 49, "width_of_hyperbolic_range_eV": 0.0, "absorption_of_a_small_sphere_in_water_um2_per_um3": {"400 to 700 nm": 34, "700 to 1350 nm": 6.9}, "mean_interband_ε2_from_800_to_2500_nm": 24}, "ground_state": {"method": "r²SCAN", "program": "dft", "energy_above_hull_meV_per_atom": 19, "magnetic_order": "none"}, "notes_on_the_results": {"notes": ["The free electrons' plasma energy is 5.00 eV (5.0 across c and 5.1 along c). The mean ε₁ first rises through zero at 2.64 eV, but with an ε₂ of 5.0 that is too damped to count as a plasmon. The lowest zero that is sharp, or has little loss, is the plasmon at 13.34 eV.", "Up to 8 eV, the mean ε₂ of the transitions between bands has a local peak of 6.7 at 5.1 eV. It is already over 1 at 0.3 eV, the lowest energy that is looked at, so no onset is given. A clear window, in which it stays under 1 just above the plasmon, is looked for only where the plasmon lies under 5 eV.", "At 633 nm, by axis, ε is −3.7 + 9.5i across c and −9.9 + 7.8i along c. Depending on the polarisation, it reflects 51% across c and 71% along c, a contrast of 19 points by the unrounded values.", "Between 0.5 and 5 eV, a small sphere of it in water absorbs with its most prominent peak at 2.64 eV, where its cross-section for each volume is 49 μm² per μm³ and ε is −3.4 + 3.1i for the polarisation that absorbs most. The sphere's plasmon needs ε₁ near −3.5 and a small ε₂.", "From 6.56 eV to 7.60 eV, ε₁ is negative for one polarisation and positive for another, and that is the widest of several such stretches. But to count as hyperbolic it has to be larger in size than ε₂ in both, and no such range is 0.05 eV wide. Within that stretch it comes nearest at 7.54 eV, where ε is −0.40 + 5.6i across c and 0.49 + 6.2i along c."]}, "run_times": {"this_property": ["r²SCAN single point with independent-particle optics (10 atoms, 256 k-points, 128-point k-mesh for the optics, 172 bands, k·p interpolation between the k-points): 2.8 min on 4 vCPUs (Intel Xeon)."]}}